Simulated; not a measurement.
{"material": "monolayer ZrS₂ on Ag(100)", "family": "contacts to monolayer semiconductors", "design": {"channel": "ZrS2", "contact": "Ag", "face": "(100)"}, "system": "monolayer ZrS₂ on Ag(100)", "channel": "ZrS₂", "contact": "Ag", "contact_structure": "fcc", "contact_face": "(100)", "method": "One unstrained sheet on a slab of the contact, relaxed in r²SCAN+rVV10 by our DFT code, with 0.1 eV of Gaussian smearing, from a structure that the learned potential PET-MAD had chosen and relaxed. The free sheet's HSE06 band edges, with spin–orbit shifts from r²SCAN in VASP, are placed by the electrostatic potential at the sheet's innermost atoms. The values are the cells' weighted mean.", "check_against_measurements": {"summary": "Against published spectra of 18 monolayers on clean conductors (such as those of Bruix et al.), hole barriers were 0.20 eV off (root mean square, and 0.64 at worst), and the change from one channel to another 0.13 eV off, while three monolayer transistors' electron barriers (Xing et al. and Liu et al.) were 0.16 to 0.63 eV under the calculated ones. The change from one contact to another is much less sure: in those spectra it was 0.23 eV off, no better than predicting no change (0.20), and in devices, mostly of thicker flakes that were calculated as one sheet, it was 0.34 eV off against 0.42, a gain that rests on one laboratory's series, with only 5 of 14 large calculated changes measured at half their size or more. One more measured contact gave no result, as its relaxation didn't settle. A later comparison, with one spectrum each of MoSSe, WSSe, PtTe₂, phosphorene, arsenene and PbI₂ (such as that of Sakano et al.), was worse: their hole barriers were 0.38 eV off (0.73 for phosphorene), and a change of channel 0.41 eV, against 0.73 for predicting none. Beyond those, only the dichalcogenides of Mo and W, PtSe₂, InSe and GaSe were compared. The other properties, the metallic compounds and most of the other contacts weren't.", "properties": {"electron barrier": {"bar": "missed, with an error of 0.23 eV in a change of contact in spectra, against 0.20 for predicting no change, though it met the bar in devices and, over all the spectra, for a change of channel", "least_change_taken_as_resolved": "0.45 eV"}, "hole barrier": {"bar": "missed, with an error of 0.23 eV in a change of contact in spectra, against 0.20 for predicting no change, though it met the bar in devices and, over all the spectra, for a change of channel", "least_change_taken_as_resolved": "0.45 eV"}}, "failed": {"a barrier's change between two contacts, against spectra": "an error in a change of 0.23 eV, against a bar of 0.40 and 0.20 for predicting no change, though it beat that against devices"}}, "limits": "This is an ideal, clean and static contact to an undoped sheet, unlike a metal that is evaporated straight onto one. The free sheet's edges are moved rigidly, which leaves out the contact's screening of the gap and the mixing of their states. Barriers read from transistors can be far lower. Only pure Fe, Co and Ni have spin, and no charge density wave is looked for, though a contact's free top layer can relax into one. The sheet can shift one thin slab's work function by up to about 0.3 eV.", "caution": "Some of these results are doubtful; see the notes after them.", "definitions": "The electron barrier is the sheet's conduction edge less the Fermi level, and the hole barrier the Fermi level less its valence edge. The spacing is between the two facing planes of atoms. The work of separation parts the two without letting either relax.", "free_sheet": {"structure": "1T", "lattice_A": [3.678, 3.678], "ionisation_energy_eV": 7.059, "electron_affinity_eV": 5.073}, "values": {"electron_barrier_eV": 0.304, "hole_barrier_eV": 1.682, "work_function_of_slab_underside_eV": 4.339, "vacuum_level_change_on_adding_sheet_eV": 0.898, "rigid_work_of_separation_J_per_m2": 0.886, "spacing_between_outer_planes_A": 2.43}, "cells": [{"contact_thickness": "5 planes", "contact_strains": [0.0287, -0.0324], "area_A2": 140.59, "weight": 0.5, "values": {"electron_barrier_eV": 0.319, "hole_barrier_eV": 1.667, "work_function_of_slab_underside_eV": 4.344, "vacuum_level_change_on_adding_sheet_eV": 0.902, "rigid_work_of_separation_J_per_m2": 0.877, "spacing_between_outer_planes_A": 2.433}, "largest_force_eV_per_A": 0.017, "structure_from_learned_potential": {"cell_A": [[-0.0, 6.371, 0.0], [-22.069, 0.0, 0.0], [0.0, 0.0, 27.73]], "symbols": ["Zr", "S", "S", "Zr", "S", "S", "Zr", "S", "S", "Zr", "S", "S", "Zr", "S", "S", "Zr", "S", "S", "Zr", "S", "S", "Zr", "S", "S", "Zr", "S", "S", "Zr", "S", "S", "Zr", "S", "S", "Zr", "S", "S", "Ag", "Ag", "Ag", "Ag", "Ag", "Ag", "Ag", "Ag", "Ag", "Ag", "Ag", "Ag", "Ag", "Ag", "Ag", "Ag", "Ag", "Ag", "Ag", "Ag", "Ag", "Ag", "Ag", "Ag", "Ag", "Ag", "Ag", "Ag", "Ag", "Ag", "Ag", "Ag", "Ag", "Ag", "Ag", "Ag", "Ag", "Ag", "Ag", "Ag", "Ag", "Ag", "Ag", "Ag", "Ag", "Ag", "Ag", "Ag", "Ag", "Ag", "Ag", "Ag", "Ag", "Ag", "Ag", "Ag", "Ag", "Ag", "Ag", "Ag", "Ag", "Ag", "Ag", "Ag", "Ag", "Ag", "Ag", "Ag", "Ag", "Ag", "Ag", "Ag", "Ag", "Ag", "Ag", "Ag", "Ag", "Ag", "Ag", "Ag", "Ag", "Ag", "Ag", "Ag", "Ag"], "positions_A": [[-30.347, 5.547, 19.287], [-30.37, 7.668, 20.717], [-28.505, 6.611, 17.814], [-32.178, 8.729, 19.253], [-32.21, 10.851, 20.683], [-30.325, 9.792, 17.788], [-26.673, 5.533, 19.296], [-26.65, 7.663, 20.714], [-24.872, 6.582, 17.736], [-28.511, 8.73, 19.314], [-28.515, 10.858, 20.73], [-26.698, 9.786, 17.777], [-23.004, 5.536, 19.217], [-22.98, 7.654, 20.651], [-21.166, 6.61, 17.704], [-24.84, 8.713, 19.242], [-24.806, 10.833, 20.679], [-23.01, 9.773, 17.728], [-19.31, 5.538, 19.184], [-19.29, 7.666, 20.605], [-17.473, 6.59, 17.646], [-21.158, 8.726, 19.215], [-21.138, 10.856, 20.627], [-19.337, 9.795, 17.67], [-15.63, 5.545, 19.164], [-15.645, 7.667, 20.592], [-13.772, 6.611, 17.691], [-17.471, 8.719, 19.149], [-17.463, 10.839, 20.588], [-15.614, 9.78, 17.656], [-11.943, 5.55, 19.22], [-11.977, 7.671, 20.65], [-10.086, 6.607, 17.733], [-13.785, 8.739, 19.193], [-13.812, 10.862, 20.617], [-11.923, 9.8, 17.716], [-2.593, 5.263, 15.276], [-1.294, 2.635, 15.26], [0.003, -0.0, 15.257], [-5.183, 4.114, 15.28], [-3.886, 1.5, 15.277], [-9.094, 5.624, 15.284], [-7.791, 3.003, 15.272], [-6.486, 0.37, 15.268], [-11.685, 4.48, 15.271], [-10.387, 1.863, 15.28], [-15.582, 6.004, 15.273], [-14.285, 3.375, 15.268], [-12.978, 0.744, 15.255], [-18.171, 4.872, 15.269], [-16.877, 2.249, 15.271], [-20.76, 3.742, 15.269], [-19.467, 1.12, 15.262], [-1.947, 0.75, 13.235], [-0.649, 4.497, 13.235], [-21.42, 1.874, 13.235], [-4.544, 5.996, 13.235], [-3.245, 3.373, 13.235], [-8.438, 1.124, 13.235], [-7.14, 4.872, 13.235], [-5.842, 2.248, 13.235], [-11.034, 0.0, 13.235], [-9.736, 3.748, 13.235], [-14.929, 1.499, 13.235], [-13.631, 5.246, 13.235], [-12.332, 2.623, 13.235], [-17.525, 0.375, 13.235], [-16.227, 4.122, 13.235], [-20.122, 5.621, 13.235], [-18.823, 2.998, 13.235], [-1.298, 2.623, 11.136], [0.0, 0.0, 11.136], [-20.771, 3.748, 11.136], [-3.894, 1.499, 11.136], [-2.596, 5.246, 11.136], [-7.789, 2.998, 11.136], [-6.491, 0.375, 11.136], [-5.193, 4.122, 11.136], [-10.385, 1.874, 11.136], [-9.087, 5.621, 11.136], [-14.28, 3.373, 11.136], [-12.982, 0.75, 11.136], [-11.683, 4.497, 11.136], [-16.876, 2.248, 11.136], [-15.578, 5.996, 11.136], [-19.472, 1.124, 11.136], [-18.174, 4.872, 11.136], [-0.649, 4.497, 9.04], [-21.42, 1.874, 9.04], [-20.122, 5.621, 9.04], [-3.245, 3.373, 9.04], [-1.947, 0.75, 9.04], [-7.14, 4.872, 9.04], [-5.842, 2.248, 9.04], [-4.544, 5.996, 9.04], [-9.736, 3.748, 9.04], [-8.438, 1.124, 9.04], [-13.631, 5.246, 9.04], [-12.332, 2.623, 9.04], [-11.034, 0.0, 9.04], [-16.227, 4.122, 9.04], [-14.929, 1.499, 9.04], [-18.823, 2.998, 9.04], [-17.525, 0.375, 9.04], [0.0, 0.0, 7.0], [-20.771, 3.748, 7.0], [-19.472, 1.124, 7.0], [-2.596, 5.246, 7.0], [-1.298, 2.623, 7.0], [-6.491, 0.375, 7.0], [-5.193, 4.122, 7.0], [-3.894, 1.499, 7.0], [-9.087, 5.621, 7.0], [-7.789, 2.998, 7.0], [-12.982, 0.75, 7.0], [-11.683, 4.497, 7.0], [-10.385, 1.874, 7.0], [-15.578, 5.996, 7.0], [-14.28, 3.373, 7.0], [-18.174, 4.872, 7.0], [-16.876, 2.248, 7.0]]}, "structure_after_dft": {"cell_A": [[-0.0, 6.371, 0.0], [-22.069, 0.0, 0.0], [0.0, 0.0, 27.73]], "symbols": ["Zr", "S", "S", "Zr", "S", "S", "Zr", "S", "S", "Zr", "S", "S", "Zr", "S", "S", "Zr", "S", "S", "Zr", "S", "S", "Zr", "S", "S", "Zr", "S", "S", "Zr", "S", "S", "Zr", "S", "S", "Zr", "S", "S", "Ag", "Ag", "Ag", "Ag", "Ag", "Ag", "Ag", "Ag", "Ag", "Ag", "Ag", "Ag", "Ag", "Ag", "Ag", "Ag", "Ag", "Ag", "Ag", "Ag", "Ag", "Ag", "Ag", "Ag", "Ag", "Ag", "Ag", "Ag", "Ag", "Ag", "Ag", "Ag", "Ag", "Ag", "Ag", "Ag", "Ag", "Ag", "Ag", "Ag", "Ag", "Ag", "Ag", "Ag", "Ag", "Ag", "Ag", "Ag", "Ag", "Ag", "Ag", "Ag", "Ag", "Ag", "Ag", "Ag", "Ag", "Ag", "Ag", "Ag", "Ag", "Ag", "Ag", "Ag", "Ag", "Ag", "Ag", "Ag", "Ag", "Ag", "Ag", "Ag", "Ag", "Ag", "Ag", "Ag", "Ag", "Ag", "Ag", "Ag", "Ag", "Ag", "Ag", "Ag", "Ag"], "positions_A": [[-30.346, 5.549, 19.235], [-30.375, 7.659, 20.669], [-28.502, 6.612, 17.764], [-32.176, 8.739, 19.204], [-32.203, 10.85, 20.633], [-30.32, 9.789, 17.736], [-26.68, 5.531, 19.267], [-26.654, 7.658, 20.672], [-24.884, 6.572, 17.694], [-28.517, 8.726, 19.28], [-28.524, 10.851, 20.689], [-26.707, 9.786, 17.738], [-23.004, 5.53, 19.177], [-22.983, 7.646, 20.606], [-21.173, 6.61, 17.658], [-24.842, 8.713, 19.203], [-24.808, 10.826, 20.636], [-23.018, 9.765, 17.686], [-19.309, 5.538, 19.136], [-19.278, 7.665, 20.543], [-17.468, 6.59, 17.576], [-21.16, 8.719, 19.182], [-21.134, 10.852, 20.578], [-19.348, 9.798, 17.609], [-15.619, 5.548, 19.111], [-15.648, 7.667, 20.532], [-13.755, 6.626, 17.643], [-17.462, 8.725, 19.084], [-17.458, 10.837, 20.521], [-15.596, 9.79, 17.593], [-11.944, 5.554, 19.184], [-11.968, 7.675, 20.603], [-10.085, 6.609, 17.679], [-13.782, 8.739, 19.154], [-13.811, 10.862, 20.571], [-11.918, 9.812, 17.667], [-2.594, 5.279, 15.245], [-1.295, 2.653, 15.224], [0.011, -0.004, 15.225], [-5.171, 4.1, 15.248], [-3.877, 1.498, 15.248], [-9.101, 5.635, 15.261], [-7.8, 3.017, 15.234], [-6.486, 0.369, 15.226], [-11.69, 4.469, 15.241], [-10.386, 1.86, 15.261], [-15.587, 6.0, 15.25], [-14.296, 3.369, 15.232], [-12.99, 0.736, 15.211], [-18.179, 4.88, 15.23], [-16.888, 2.254, 15.248], [-20.749, 3.729, 15.234], [-19.47, 1.116, 15.214], [-1.947, 0.75, 13.213], [-0.649, 4.497, 13.213], [-21.42, 1.874, 13.213], [-4.544, 5.996, 13.213], [-3.245, 3.373, 13.213], [-8.438, 1.124, 13.213], [-7.14, 4.872, 13.213], [-5.842, 2.248, 13.213], [-11.034, 0.0, 13.213], [-9.736, 3.748, 13.213], [-14.929, 1.499, 13.213], [-13.631, 5.246, 13.213], [-12.332, 2.623, 13.213], [-17.525, 0.375, 13.213], [-16.227, 4.122, 13.213], [-20.122, 5.621, 13.213], [-18.823, 2.998, 13.213], [-1.298, 2.623, 11.15], [0.0, 0.0, 11.15], [-20.771, 3.748, 11.15], [-3.894, 1.499, 11.15], [-2.596, 5.246, 11.15], [-7.789, 2.998, 11.15], [-6.491, 0.375, 11.15], [-5.193, 4.122, 11.15], [-10.385, 1.874, 11.15], [-9.087, 5.621, 11.15], [-14.28, 3.373, 11.15], [-12.982, 0.75, 11.15], [-11.683, 4.497, 11.15], [-16.876, 2.248, 11.15], [-15.578, 5.996, 11.15], [-19.472, 1.124, 11.15], [-18.174, 4.872, 11.15], [-0.649, 4.497, 9.097], [-21.42, 1.874, 9.097], [-20.122, 5.621, 9.097], [-3.245, 3.373, 9.097], [-1.947, 0.75, 9.097], [-7.14, 4.872, 9.097], [-5.842, 2.248, 9.097], [-4.544, 5.996, 9.097], [-9.736, 3.748, 9.097], [-8.438, 1.124, 9.097], [-13.631, 5.246, 9.097], [-12.332, 2.623, 9.097], [-11.034, 0.0, 9.097], [-16.227, 4.122, 9.097], [-14.929, 1.499, 9.097], [-18.823, 2.998, 9.097], [-17.525, 0.375, 9.097], [0.0, 0.0, 7.082], [-20.771, 3.748, 7.082], [-19.472, 1.124, 7.082], [-2.596, 5.246, 7.082], [-1.298, 2.623, 7.082], [-6.491, 0.375, 7.082], [-5.193, 4.122, 7.082], [-3.894, 1.499, 7.082], [-9.087, 5.621, 7.082], [-7.789, 2.998, 7.082], [-12.982, 0.75, 7.082], [-11.683, 4.497, 7.082], [-10.385, 1.874, 7.082], [-15.578, 5.996, 7.082], [-14.28, 3.373, 7.082], [-18.174, 4.872, 7.082], [-16.876, 2.248, 7.082]]}}, {"contact_thickness": "6 planes", "contact_strains": [0.0287, -0.0324], "area_A2": 140.59, "weight": 0.5, "values": {"electron_barrier_eV": 0.29, "hole_barrier_eV": 1.696, "work_function_of_slab_underside_eV": 4.334, "vacuum_level_change_on_adding_sheet_eV": 0.894, "rigid_work_of_separation_J_per_m2": 0.895, "spacing_between_outer_planes_A": 2.427}, "largest_force_eV_per_A": 0.018, "structure_from_learned_potential": {"cell_A": [[-0.0, 6.371, 0.0], [-22.069, 0.0, 0.0], [0.0, 0.0, 29.816]], "symbols": ["Zr", "S", "S", "Zr", "S", "S", "Zr", "S", "S", "Zr", "S", "S", "Zr", "S", "S", "Zr", "S", "S", "Zr", "S", "S", "Zr", "S", "S", "Zr", "S", "S", "Zr", "S", "S", "Zr", "S", "S", "Zr", "S", "S", "Ag", "Ag", "Ag", "Ag", "Ag", "Ag", "Ag", "Ag", "Ag", "Ag", "Ag", "Ag", "Ag", "Ag", "Ag", "Ag", "Ag", "Ag", "Ag", "Ag", "Ag", "Ag", "Ag", "Ag", "Ag", "Ag", "Ag", "Ag", "Ag", "Ag", "Ag", "Ag", "Ag", "Ag", "Ag", "Ag", "Ag", "Ag", "Ag", "Ag", "Ag", "Ag", "Ag", "Ag", "Ag", "Ag", "Ag", "Ag", "Ag", "Ag", "Ag", "Ag", "Ag", "Ag", "Ag", "Ag", "Ag", "Ag", "Ag", "Ag", "Ag", "Ag", "Ag", "Ag", "Ag", "Ag", "Ag", "Ag", "Ag", "Ag", "Ag", "Ag", "Ag", "Ag", "Ag", "Ag", "Ag", "Ag", "Ag", "Ag", "Ag", "Ag", "Ag", "Ag", "Ag", "Ag", "Ag", "Ag", "Ag", "Ag", "Ag", "Ag", "Ag", "Ag", "Ag", "Ag", "Ag", "Ag", "Ag", "Ag", "Ag", "Ag"], "positions_A": [[-30.348, 5.548, 21.373], [-30.369, 7.669, 22.803], [-28.506, 6.612, 19.9], [-32.179, 8.73, 21.342], [-32.209, 10.852, 22.771], [-30.327, 9.793, 19.874], [-26.674, 5.534, 21.383], [-26.653, 7.664, 22.8], [-24.871, 6.583, 19.826], [-28.512, 8.732, 21.399], [-28.516, 10.858, 22.816], [-26.697, 9.788, 19.864], [-23.004, 5.537, 21.306], [-22.98, 7.655, 22.74], [-21.168, 6.61, 19.793], [-24.84, 8.714, 21.331], [-24.808, 10.835, 22.768], [-23.011, 9.774, 19.817], [-19.312, 5.539, 21.273], [-19.292, 7.666, 22.695], [-17.474, 6.591, 19.738], [-21.159, 8.728, 21.302], [-21.139, 10.857, 22.718], [-19.337, 9.796, 19.76], [-15.631, 5.545, 21.256], [-15.646, 7.668, 22.684], [-13.774, 6.612, 19.782], [-17.472, 8.719, 21.24], [-17.465, 10.839, 22.679], [-15.616, 9.782, 19.749], [-11.945, 5.551, 21.311], [-11.977, 7.672, 22.74], [-10.088, 6.608, 19.823], [-13.786, 8.74, 21.284], [-13.813, 10.863, 22.708], [-11.925, 9.801, 19.807], [-2.593, 5.264, 17.364], [-1.294, 2.636, 17.346], [0.004, 0.001, 17.343], [-5.183, 4.113, 17.366], [-3.886, 1.501, 17.366], [-9.096, 5.623, 17.372], [-7.791, 3.003, 17.357], [-6.487, 0.37, 17.353], [-11.686, 4.478, 17.358], [-10.388, 1.862, 17.369], [-15.582, 6.003, 17.363], [-14.286, 3.374, 17.357], [-12.98, 0.742, 17.342], [-18.171, 4.872, 17.359], [-16.878, 2.249, 17.36], [-20.759, 3.743, 17.358], [-19.467, 1.12, 17.351], [-1.947, 0.75, 15.322], [-0.649, 4.497, 15.322], [-21.42, 1.874, 15.322], [-4.544, 5.996, 15.322], [-3.245, 3.373, 15.322], [-8.438, 1.124, 15.322], [-7.14, 4.872, 15.322], [-5.842, 2.248, 15.322], [-11.034, 0.0, 15.322], [-9.736, 3.748, 15.322], [-14.929, 1.499, 15.322], [-13.631, 5.246, 15.322], [-12.332, 2.623, 15.322], [-17.525, 0.375, 15.322], [-16.227, 4.122, 15.322], [-20.122, 5.621, 15.322], [-18.823, 2.998, 15.322], [-1.298, 2.623, 13.226], [0.0, 0.0, 13.226], [-20.771, 3.748, 13.226], [-3.894, 1.499, 13.226], [-2.596, 5.246, 13.226], [-7.789, 2.998, 13.226], [-6.491, 0.375, 13.226], [-5.193, 4.122, 13.226], [-10.385, 1.874, 13.226], [-9.087, 5.621, 13.226], [-14.28, 3.373, 13.226], [-12.982, 0.75, 13.226], [-11.683, 4.497, 13.226], [-16.876, 2.248, 13.226], [-15.578, 5.996, 13.226], [-19.472, 1.124, 13.226], [-18.174, 4.872, 13.226], [-0.649, 4.497, 11.134], [-21.42, 1.874, 11.134], [-20.122, 5.621, 11.134], [-3.245, 3.373, 11.134], [-1.947, 0.75, 11.134], [-7.14, 4.872, 11.134], [-5.842, 2.248, 11.134], [-4.544, 5.996, 11.134], [-9.736, 3.748, 11.134], [-8.438, 1.124, 11.134], [-13.631, 5.246, 11.134], [-12.332, 2.623, 11.134], [-11.034, 0.0, 11.134], [-16.227, 4.122, 11.134], [-14.929, 1.499, 11.134], [-18.823, 2.998, 11.134], [-17.525, 0.375, 11.134], [0.0, 0.0, 9.04], [-20.771, 3.748, 9.04], [-19.472, 1.124, 9.04], [-2.596, 5.246, 9.04], [-1.298, 2.623, 9.04], [-6.491, 0.375, 9.04], [-5.193, 4.122, 9.04], [-3.894, 1.499, 9.04], [-9.087, 5.621, 9.04], [-7.789, 2.998, 9.04], [-12.982, 0.75, 9.04], [-11.683, 4.497, 9.04], [-10.385, 1.874, 9.04], [-15.578, 5.996, 9.04], [-14.28, 3.373, 9.04], [-18.174, 4.872, 9.04], [-16.876, 2.248, 9.04], [-21.42, 1.874, 7.0], [-20.122, 5.621, 7.0], [-18.823, 2.998, 7.0], [-1.947, 0.75, 7.0], [-0.649, 4.497, 7.0], [-5.842, 2.248, 7.0], [-4.544, 5.996, 7.0], [-3.245, 3.373, 7.0], [-8.438, 1.124, 7.0], [-7.14, 4.872, 7.0], [-12.332, 2.623, 7.0], [-11.034, 0.0, 7.0], [-9.736, 3.748, 7.0], [-14.929, 1.499, 7.0], [-13.631, 5.246, 7.0], [-17.525, 0.375, 7.0], [-16.227, 4.122, 7.0]]}, "structure_after_dft": {"cell_A": [[-0.0, 6.371, 0.0], [-22.069, 0.0, 0.0], [0.0, 0.0, 29.816]], "symbols": ["Zr", "S", "S", "Zr", "S", "S", "Zr", "S", "S", "Zr", "S", "S", "Zr", "S", "S", "Zr", "S", "S", "Zr", "S", "S", "Zr", "S", "S", "Zr", "S", "S", "Zr", "S", "S", "Zr", "S", "S", "Zr", "S", "S", "Ag", "Ag", "Ag", "Ag", "Ag", "Ag", "Ag", "Ag", "Ag", "Ag", "Ag", "Ag", "Ag", "Ag", "Ag", "Ag", "Ag", "Ag", "Ag", "Ag", "Ag", "Ag", "Ag", "Ag", "Ag", "Ag", "Ag", "Ag", "Ag", "Ag", "Ag", "Ag", "Ag", "Ag", "Ag", "Ag", "Ag", "Ag", "Ag", "Ag", "Ag", "Ag", "Ag", "Ag", "Ag", "Ag", "Ag", "Ag", "Ag", "Ag", "Ag", "Ag", "Ag", "Ag", "Ag", "Ag", "Ag", "Ag", "Ag", "Ag", "Ag", "Ag", "Ag", "Ag", "Ag", "Ag", "Ag", "Ag", "Ag", "Ag", "Ag", "Ag", "Ag", "Ag", "Ag", "Ag", "Ag", "Ag", "Ag", "Ag", "Ag", "Ag", "Ag", "Ag", "Ag", "Ag", "Ag", "Ag", "Ag", "Ag", "Ag", "Ag", "Ag", "Ag", "Ag", "Ag", "Ag", "Ag", "Ag", "Ag", "Ag", "Ag"], "positions_A": [[-30.346, 5.549, 21.302], [-30.377, 7.664, 22.738], [-28.501, 6.612, 19.831], [-32.174, 8.74, 21.269], [-32.205, 10.855, 22.701], [-30.318, 9.789, 19.802], [-26.684, 5.532, 21.336], [-26.656, 7.662, 22.742], [-24.883, 6.571, 19.763], [-28.519, 8.725, 21.347], [-28.526, 10.854, 22.758], [-26.707, 9.785, 19.806], [-23.01, 5.531, 21.249], [-22.986, 7.652, 22.678], [-21.175, 6.61, 19.731], [-24.847, 8.714, 21.273], [-24.811, 10.832, 22.708], [-23.02, 9.764, 19.757], [-19.313, 5.54, 21.208], [-19.28, 7.673, 22.614], [-17.47, 6.59, 19.648], [-21.166, 8.72, 21.254], [-21.137, 10.859, 22.65], [-19.35, 9.799, 19.682], [-15.619, 5.55, 21.18], [-15.65, 7.674, 22.602], [-13.756, 6.627, 19.711], [-17.463, 8.729, 21.154], [-17.459, 10.844, 22.592], [-15.597, 9.79, 19.664], [-11.941, 5.556, 21.25], [-11.968, 7.68, 22.67], [-10.084, 6.61, 19.744], [-13.78, 8.74, 21.222], [-13.812, 10.868, 22.639], [-11.918, 9.812, 19.733], [-2.594, 5.281, 17.322], [-1.293, 2.652, 17.301], [0.014, -0.006, 17.301], [-5.171, 4.101, 17.323], [-3.877, 1.501, 17.323], [-9.103, 5.634, 17.336], [-7.802, 3.016, 17.308], [-6.487, 0.368, 17.3], [-11.691, 4.47, 17.316], [-10.386, 1.86, 17.336], [-15.586, 5.999, 17.325], [-14.297, 3.369, 17.306], [-12.992, 0.737, 17.285], [-18.178, 4.88, 17.306], [-16.887, 2.253, 17.324], [-20.746, 3.728, 17.308], [-19.47, 1.117, 17.288], [-1.947, 0.75, 15.287], [-0.649, 4.497, 15.287], [-21.42, 1.874, 15.287], [-4.544, 5.996, 15.287], [-3.245, 3.373, 15.287], [-8.438, 1.124, 15.287], [-7.14, 4.872, 15.287], [-5.842, 2.248, 15.287], [-11.034, 0.0, 15.287], [-9.736, 3.748, 15.287], [-14.929, 1.499, 15.287], [-13.631, 5.246, 15.287], [-12.332, 2.623, 15.287], [-17.525, 0.375, 15.287], [-16.227, 4.122, 15.287], [-20.122, 5.621, 15.287], [-18.823, 2.998, 15.287], [-1.298, 2.623, 13.228], [0.0, 0.0, 13.228], [-20.771, 3.748, 13.228], [-3.894, 1.499, 13.228], [-2.596, 5.246, 13.228], [-7.789, 2.998, 13.228], [-6.491, 0.375, 13.228], [-5.193, 4.122, 13.228], [-10.385, 1.874, 13.228], [-9.087, 5.621, 13.228], [-14.28, 3.373, 13.228], [-12.982, 0.75, 13.228], [-11.683, 4.497, 13.228], [-16.876, 2.248, 13.228], [-15.578, 5.996, 13.228], [-19.472, 1.124, 13.228], [-18.174, 4.872, 13.228], [-0.649, 4.497, 11.171], [-21.42, 1.874, 11.171], [-20.122, 5.621, 11.171], [-3.245, 3.373, 11.171], [-1.947, 0.75, 11.171], [-7.14, 4.872, 11.171], [-5.842, 2.248, 11.171], [-4.544, 5.996, 11.171], [-9.736, 3.748, 11.171], [-8.438, 1.124, 11.171], [-13.631, 5.246, 11.171], [-12.332, 2.623, 11.171], [-11.034, 0.0, 11.171], [-16.227, 4.122, 11.171], [-14.929, 1.499, 11.171], [-18.823, 2.998, 11.171], [-17.525, 0.375, 11.171], [0.0, 0.0, 9.119], [-20.771, 3.748, 9.119], [-19.472, 1.124, 9.119], [-2.596, 5.246, 9.119], [-1.298, 2.623, 9.119], [-6.491, 0.375, 9.119], [-5.193, 4.122, 9.119], [-3.894, 1.499, 9.119], [-9.087, 5.621, 9.119], [-7.789, 2.998, 9.119], [-12.982, 0.75, 9.119], [-11.683, 4.497, 9.119], [-10.385, 1.874, 9.119], [-15.578, 5.996, 9.119], [-14.28, 3.373, 9.119], [-18.174, 4.872, 9.119], [-16.876, 2.248, 9.119], [-21.42, 1.874, 7.103], [-20.122, 5.621, 7.103], [-18.823, 2.998, 7.103], [-1.947, 0.75, 7.103], [-0.649, 4.497, 7.103], [-5.842, 2.248, 7.103], [-4.544, 5.996, 7.103], [-3.245, 3.373, 7.103], [-8.438, 1.124, 7.103], [-7.14, 4.872, 7.103], [-12.332, 2.623, 7.103], [-11.034, 0.0, 7.103], [-9.736, 3.748, 7.103], [-14.929, 1.499, 7.103], [-13.631, 5.246, 7.103], [-17.525, 0.375, 7.103], [-16.227, 4.122, 7.103]]}}], "notes_on_the_results": {"known_limit": "For monolayer ZrS₂ on Ag(100), the barriers depend on where in the sheet its HSE06 edges are lined up. If r²SCAN+rVV10's potential is read at the face that is away from the contact, in place of the innermost atoms, the electron barrier is about 0.18 eV lower, and the hole barrier as much higher, which is 9% of the sheet's gap. Which reading is the better is untested here, so that is an uncertainty, and not a correction. Both come from the same runs of our DFT code, and differ because the contact doesn't shift the potential evenly through the sheet.", "notes": ["some of the sheet's atoms lie about a bond's length from the contact's, so mixed states may lie in its gap"]}, "run_times": ["starting structure from the learned potential PET-MAD, 2 runs (121 to 138 atoms): 58 to 70 s each on 16 vCPUs (AMD EPYC).", "r²SCAN+rVV10 relaxation in our DFT code, 2 runs (121 to 138 atoms): 474 to 506 s each on 60 vCPUs (AMD EPYC).", "r²SCAN+rVV10 single point in our DFT code, 2 runs (121 to 138 atoms): 319 to 373 s each on 60 vCPUs (AMD EPYC, Intel Xeon).", "r²SCAN+rVV10 single points on the whole and its two parts in our DFT code, 2 runs (121 to 138 atoms): 266 to 321 s each on 60 vCPUs (AMD EPYC)."]}